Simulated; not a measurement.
{"formula": "CaSc4O6", "space_group": "Cmcm", "property": "optical response and colour of a metal", "method": {"name": "r²SCAN", "program": "dft", "known_error": "In our tests on 21 metals, its reflectance near 633 nm missed the measured one by 4 percentage points in the median, but by 19 to 28 in copper, TiN and AuAl₂, and in an earlier test by 38 in VN."}, "notes": ["The spectrum is that of independent particles, without local fields or spin–orbit coupling. The free electrons' damping isn't calculated, but taken as 0.1 eV. The transitions between bands are smeared by 0.1 eV, and their lifetimes, which would smooth peaks and dips, are left out.", "A reflectance is a flat surface's at normal incidence, and the colour is that of its mirror reflection in daylight. They and ε are means over polarisations. The film is free-standing and has that mean ε, and the sunlight is AM1.5G. The sphere is far smaller than the wavelength, and a value for a range is a mean over photon energy. The dip is the lowest clear local minimum from 390 to 750 nm, and its place is only rough.", "The lowest plasmon is taken as the first energy at which ε₁ rises through zero with an ε₂ under 2, or under 5 if that zero is sharp. The strongest peak of energy loss can lie far higher."], "values": {"unscreened_plasma_energy_of_free_electrons_eV": 2.92, "least_unscreened_plasma_energy_over_polarisations_eV": 0.85, "polarisation_of_plasmon_and_onset": "along a", "lowest_plasmon_eV": 2.35, "interband_onset_eV": null, "width_of_clear_window_above_plasmon_eV": 2.85, "reflectance_percent": {"450 nm": 2, "550 nm": 34, "633 nm": 72, "650 nm": 74}, "permittivity_at_633_nm": {"ε1": -3.1, "ε2": 1.8}, "dip_in_reflectance": {"wavelength_nm": 460, "reflectance_percent": 2}, "interband_ε2": {"0.5 eV": 14, "0.75 eV": 9.0, "1 eV": 9.2, "1.25 eV": 6.9, "1.5 eV": 5.1, "2 eV": 1.4, "3 eV": 0.46, "5 eV": 0.34}, "plasmonic_quality_−ε1/ε2_at_633_nm": 1.8, "colour_CIELAB": {"L*": 68, "a*": 27, "b*": 83, "C*": 87}, "sunlight_absorbed_by_an_opaque_piece_percent": 48, "daylight_through_a_10_nm_film_percent": 89, "width_of_hyperbolic_range_eV": 0.69, "absorption_of_a_small_sphere_in_water_um2_per_um3": {"400 to 700 nm": 27, "700 to 1350 nm": 23}, "mean_interband_ε2_from_800_to_2500_nm": 8.2}, "structure": {"cell": {"a": 3.111, "b": 10.363, "c": 15.836}, "sites": [["Ca", "4c", 0, 0.1535, 0.25], ["Sc", "8f", 0, 0.0996, 0.6347], ["Sc", "8f", 0, 0.3634, 0.5438], ["O", "4a", 0, 0, 0], ["O", "4c", 0, 0.8162, 0.25], ["O", "8f", 0, 0.273, 0.0854], ["O", "8f", 0, 0.4627, 0.6586]], "relaxed_in": "r²SCAN", "starting_structure": "a calculated one from the Alexandria database"}, "ground_state": {"method": "r²SCAN", "program": "dft", "energy_above_hull_meV_per_atom": 50, "magnetic_order": "none"}, "notes_on_the_results": {"notes": ["The free electrons' plasma energy is 2.92 eV (3.8 along a, 3.3 along b and 0.8 along c). The plasmon is given for light polarised along a, where the crystal conducts best. With the transitions between bands, the lowest plasmon lies at 2.35 eV, where that polarisation's ε₁ rises through zero and ε₂, with the free electrons' part, is 0.49. By axis, the lowest plasmons are: 2.35 eV along a, 2.24 eV along b and 2.41 eV (a zero at 0.20 eV is too damped) along c.", "For light polarised along a, the ε₂ of the transitions between bands is already over 1 at 0.3 eV, the lowest energy that is looked at, so no onset is given. But it falls under 1 higher up. Counting only energies below 5 eV, it stays there longest from 1.50 eV, and that stretch ends at 5.19 eV. It stays under 1 from the plasmon up to 5.19 eV, which is a clear window of 2.85 eV.", "At 633 nm, by axis, ε is −2.1 + 0.62i along a, −1.8 + 0.57i along b and −5.4 + 4.1i along c. Depending on the polarisation, it reflects 76% along a, 74% along b and 65% along c, a contrast of 11 points.", "Between 0.5 and 5 eV, a small sphere of it in water absorbs with its most prominent peak at 1.79 eV, where its cross-section for each volume is 142 μm² per μm³ and ε is −3.4 + 0.82i for the polarisation that absorbs most. The sphere's plasmon needs ε₁ near −3.5 and a small ε₂.", "From 0.3 eV, the lowest energy that is looked at, to 0.99 eV the crystal is hyperbolic: ε₁ is negative for one polarisation and positive for another, and in both larger in size than ε₂. The loss matters least at 0.60 eV, where ε is −62 + 17i along a, −23 + 21i along b and 13 + 3.6i along c. Its upper end is set by the positive ε₁, and just beyond it ε is 12 + 13i along c."]}, "run_times": {"this_property": ["r²SCAN single point with independent-particle optics (22 atoms, 300 k-points, 133 empty bands): 18 min on 16 vCPUs (AMD EPYC)."]}}